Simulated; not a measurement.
{"formula": "DyCr2Si2", "space_group": "I4/mmm", "property": "Bader charges", "method": {"name": "r²SCAN, with Bader's analysis of the density", "program": "our DFT code", "known_error": "In our tests on ten compounds of lanthanides with 4f in the core, our DFT code's charge on the lanthanide was 0.03 to 0.08 e higher than VASP's, and no other element's differed by more."}, "notes": ["A Bader charge is not an oxidation state: in a salt it's usually smaller, and in an alloy it also counts how the atoms share the space.", "Our own script averages the atoms' charges, and gives any maximum of the density on a bond between two like atoms of a non-metal or metalloid to those atoms.", "Electrons between the atoms, as in an electride, count as an atom's unless the density has a maximum there.", "The remaining notes are on the crystal's structure and ground state.", "Dy is calculated as trivalent, with its 4f electrons held in the core, so their moment and levels are left out. Its PAW file is pslibrary's, regenerated with an added f projector that was set by agreement with VASP.", "r²SCAN can give a metal moments that are too large, or that the real one lacks, and can choose the wrong order.", "r²SCAN's large moments on Cr made several metals' volumes over 5% too large in our tests."], "structure": {"cell": {"a": 3.971, "c": 10.689}, "sites": [["Dy", "2a", 0, 0, 0], ["Cr", "4d", 0, 0.5, 0.25], ["Si", "4e", 0, 0, 0.3888]], "relaxed_in": "r²SCAN", "starting_structure": "a calculated one from the Materials Project"}, "values": {"mean_charges_e": {"Dy": 1.56, "Cr": 0.44, "Si": -1.22}, "mean_basin_volumes_Å3": {"Dy": 16.4, "Cr": 13.4, "Si": 20.6}}, "ground_state": {"method": "r²SCAN", "program": "our DFT code", "energy_above_hull_meV_per_atom": 0, "magnetic_order_without_4f_moments": "antiferromagnetic"}, "run_times": {"this_property": ["Our DFT code, r²SCAN single point with Bader charges (5 atoms, 972 k-points, spin-polarised): 39 s on 4 vCPUs (AMD EPYC)."]}}